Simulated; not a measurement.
{"formula": "C7H15F6N2O2P", "space_group": "P2_1", "property": "orbital make-up of the electronic states", "method": {"name": "r²SCAN+rVV10, with Löwdin's projections of the states", "program": "our DFT code", "known_error": "In our tests on 61 crystals, our DFT code and VASP agreed within 0.05 eV on a centre and 1 point on a share nine times in ten, but another choice of orbitals often changes a share by 10 to 60% of itself, and typically moves a centre by 0.1 eV, or by 0.3 for an early metal's d and 0.7 for a metal's p."}, "notes": ["Our DFT code projects the states on free atoms' orbitals, made orthogonal by Löwdin's method, and our own script averages over energy, so counts and shares are approximate.", "A shell's centre is the mean energy of the middle 80% of its filled states, over all its element's atoms, and its marks are the means around their 10% and 90% points. Its count includes its share of the bonds, so a formally empty shell has one too.", "What a shell has below the lowest energy that is counted, as in the 2s bands of N, O and F, is left out, so its count can be short.", "Energies are from the valence-band top, and states are counted down to −12 eV. A shell may have gaps between its marks, so its centre is a mean and needn't be a level. Weight in a distant band can pull a mark far out, and the centre too.", "The shares of the highest filled and the lowest empty state are means over any states that are degenerate with them. Those within 0.3 eV can differ, since a flatter band nearby can outweigh that state.", "The rest of the states lies in shells that aren't named, such as most elements' outer s, or in no orbital, as between the atoms.", "The remaining notes are on the crystal's structure and ground state.", "In a crystal of molecules, the gap in r²SCAN+rVV10 was typically 35 to 45% narrower than by G₀W₀ in our tests."], "caution": "The crystal's structure or ground state is in some doubt; see the notes after the results.", "values": {"filled_shells": {"C 2p": {"electrons_per_atom": 2.7, "centre_eV": -5.14, "lower_mark_eV": -8.2, "upper_mark_eV": -2.5}, "H 1s": {"electrons_per_atom": 0.6, "centre_eV": -5.2, "lower_mark_eV": -8.9, "upper_mark_eV": -2.3}, "P 3p": {"electrons_per_atom": 0.8, "centre_eV": -7.66, "lower_mark_eV": -7.8, "upper_mark_eV": -7.3}, "O 2p": {"electrons_per_atom": 4.5, "centre_eV": -3.6, "lower_mark_eV": -8.2, "upper_mark_eV": -0.4}, "N 2p": {"electrons_per_atom": 3.3, "centre_eV": -3.99, "lower_mark_eV": -8.4, "upper_mark_eV": -0.4}, "F 2p": {"electrons_per_atom": 5.6, "centre_eV": -4.55, "lower_mark_eV": -7.9, "upper_mark_eV": -2.6}}, "shares_within_0.3_eV_of_the_valence_band_top_percent": {"N 2p": 43, "O 2p": 35, "C 2p": 13, "H 1s": 6, "the rest": 3}, "shares_within_0.3_eV_of_the_conduction_band_bottom_percent": {"C 2p": 44, "N 2p": 27, "H 1s": 11, "O 2p": 7, "the rest": 10}, "shares_of_the_highest_filled_state_percent": {"N 2p": 39, "O 2p": 37, "C 2p": 14, "H 1s": 7, "the rest": 2}, "shares_of_the_lowest_empty_state_percent": {"C 2p": 43, "N 2p": 29, "H 1s": 12, "O 2p": 5, "the rest": 10}}, "structure": {"cell": {"a": 6.251, "b": 7.971, "c": 11.326, "beta": 104.77}, "sites": [["C", "2a", -0.0034, 0, 0.2119], ["C", "2a", 0.0812, 0.4185, 0.9121], ["C", "2a", 0.2743, 0.7831, 0.1156], ["C", "2a", 0.2932, 0.0614, 0.3923], ["C", "2a", 0.3295, 0.8383, 0.2461], ["C", "2a", 0.3305, 0.1391, 0.1863], ["C", "2a", 0.4728, 0.6175, 0.552], ["H", "2a", 0.0702, 0.6264, 0.7913], ["H", "2a", 0.0635, 0.4252, 0.7222], ["H", "2a", 0.1794, 0.5166, 0.5028], ["H", "2a", 0.1823, 0.1649, 0.3981], ["H", "2a", 0.3509, 0.5357, 0.9458], ["H", "2a", 0.2498, 0.953, 0.4403], ["H", "2a", 0.2506, 0.7565, 0.2996], ["H", "2a", 0.2746, 0.2629, 0.2056], ["H", "2a", 0.2664, 0.1135, 0.0893], ["H", "2a", 0.3084, 0.6493, 0.1148], ["H", "2a", 0.3716, 0.8473, 0.0618], ["H", "2a", 0.4348, 0.7314, 0.5964], ["H", "2a", 0.47, 0.6487, 0.4578], ["H", "2a", 0.49, 0.6337, 0.7872], ["H", "2a", 0.4925, 0.338, 0.7151], ["P", "2a", 0.1711, -0.0053, 0.7218], ["O", "2a", 0.0443, 0.8023, 0.0528], ["O", "2a", 0.3203, 0.4868, 0.557], ["N", "2a", 0.2723, 0.4446, 0.9816], ["N", "2a", 0.243, 0.0116, 0.2588], ["F", "2a", 0.079, 0.1348, 0.615], ["F", "2a", 0.0925, 0.8478, 0.6198], ["F", "2a", 0.0702, 0.4908, 0.2511], ["F", "2a", 0.2493, 0.1418, 0.8199], ["F", "2a", 0.2574, 0.8545, 0.8255], ["F", "2a", 0.4094, -0.0019, 0.6912]], "relaxed_in": "r²SCAN+rVV10", "starting_structure": "a measured one from the Crystallography Open Database"}, "ground_state": {"method": "r²SCAN+rVV10", "program": "our DFT code", "energy_above_hull_meV_per_atom": 186, "magnetic_order": "none"}, "notes_on_the_results": {"notes": ["The remaining notes are on the crystal's structure and ground state.", "The crystal's relaxation moved far from the starting structure."]}, "run_times": {"this_property": ["Our DFT code, r²SCAN+rVV10 single point with density of states (66 atoms, 48 k-points, 315-point k-mesh for the density of states): 2.8 min on 16 vCPUs (AMD EPYC)."]}}